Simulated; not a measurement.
{"formula": "Ta2Se3", "space_group": "P2_1/m", "property": "vacancy", "of": {"defect": "Ta vacancy", "site": ["Ta", "2e", 0.3245, 0.25, 0.5008], "charge": 0}, "method": {"name": "r²SCAN supercell, relaxed in a fixed cell", "program": "dft", "known_error": "In 25 pure metals the vacancy's energy was 0.3 eV from the measured one on average and up to 1.1 eV off; no alloy or metallic compound was checked, and of magnetic compounds only two oxides, whose O vacancies were 0.3 and 0.9 eV too high."}, "notes": ["It is in a supercell of 60 atoms that repeats every 10.0 Å.", "In the compound the chemical potential of Ta is at most its element's, and wherever it is lower, the vacancy costs less by as much.", "An element's sites are numbered in the order in which the structure lists them.", "The values leave out spin–orbit coupling.", "The remaining notes are on the crystal's structure and ground state.", "A real form can lie above another if it is made at high pressure or temperature. DFT can also misrank two forms, as r²SCAN puts rutile above anatase, and hcp Co above bcc."], "caution": "Some of these results are doubtful; see the notes after them.", "values": {"formation_energy_with_its_atom_put_in_its_element_eV": 0.91, "the_same_with_no_atom_moved_eV": 1.67, "element_as": "bcc Ta (space group Im-3m)", "change_of_net_moment_muB": 0.0}, "structure": {"cell": {"a": 6.608, "b": 3.427, "c": 9.282, "beta": 104.54}, "sites": [["Ta", "2e", 0.1141, 0.25, 0.1331], ["Ta", "2e", 0.3245, 0.25, 0.5008], ["Se", "2e", 0.5251, 0.25, 0.2953], ["Se", "2e", 0.729, 0.25, 0.0125], ["Se", "2e", 0.9666, 0.25, 0.6579]], "relaxed_in": "r²SCAN", "starting_structure": "a calculated one from the Materials Project"}, "ground_state": {"method": "r²SCAN", "program": "dft", "energy_above_hull_meV_per_atom": 19, "magnetic_order": "none"}, "notes_on_the_results": {"notes": ["Another defect let the crystal relax to a form that is 5 meV per atom lower, so the crystal may be unstable, though in a metal so small a gain may come from the sampling of k-points.", "Of the sites that DFT relaxed, the cheapest is Ta2.", "Relaxing moves the nearest atoms: 5 Se by between 0.32 Å inwards and 0.03 Å outwards; 2 Ta by 0.13 Å outwards on average. The distances that shorten by 0.4 Å or more, to under 3.6 Å, are 2 Ta–Ta from 3.43 to 2.98 Å.", "The vacancy is set against the supercell relaxed without it, which lies 0.15 eV under the undistorted crystal. A learned potential (PET-OMat) gave DFT its first guesses, and found no other low minimum by pushing the atoms around this vacancy. From the undistorted crystal, DFT reached the same energy. Also relaxed: Ta1, 0.34 eV higher (its largest move is Se's 0.34 Å). That comparison is only on the relaxation's coarser k-points.", "The remaining notes are on the crystal's structure and ground state.", "Another structure of this formula, one built by analogy with a form of Nb₂Te₃, in space group C2/m, lies 6 meV per atom below the crystal."]}, "run_times": {"this_property": ["The learned potential PET-OMat, relaxations of a supercell with a vacancy (59 atoms, 2 defect positions): 40 s on 16 vCPUs (Intel Xeon).", "r²SCAN relaxation in a fixed cell, 5 runs (18 k-points): from 1.8 min (59 atoms, 8 steps) to 3.1 min (59 atoms, 9 steps) on 16 vCPUs (AMD EPYC), summing to 11 min.", "r²SCAN single point, 13 runs: from 18 s (10 atoms, 720 k-points) to 5.2 min (59 atoms, 120 k-points) on 16 vCPUs (AMD EPYC), summing to 32 min.", "r²SCAN single point (10 atoms, 108 k-points): 16 s on 4 vCPUs (AMD EPYC).", "Together these used 12 vCPU-hours.", "Its runs, timed or not, include those on the perfect crystal, but not any shared ones behind its element's energy."]}}